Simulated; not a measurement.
{"formula": "KMo5O13", "space_group": "P2_1", "property": "orbital make-up of the electronic states", "method": {"name": "r²SCAN+U (U = 2.7 eV on Mo), with Löwdin's projections of the states", "program": "our DFT code", "known_error": "In our tests on eleven compounds of Cr to Ni, VASP's U, which acts on other orbitals than our DFT code's, gave the d states 1 to 9 points more of the valence edge, in one made the lowest empty state another band's, and moved the d states' centre up by up to 0.4 eV and the anion's p down by up to 0.6 in the five where those were compared, while another choice of orbitals often changes a share by 10 to 60% of itself."}, "notes": ["Our DFT code projects the states on free atoms' orbitals, made orthogonal by Löwdin's method, and our own script averages over energy, so counts and shares are approximate.", "A shell's centre is the mean energy of the middle 80% of its filled states, over all its element's atoms, and its marks are the means around their 10% and 90% points. Its count includes its share of the bonds, so a formally empty shell has one too.", "What a shell has below the lowest energy that is counted, as in the 2s bands of N, O and F, is left out, so its count can be short.", "Energies are from the valence-band top, and states are counted down to −12 eV, or −17 for K 3p. A shell may have gaps between its marks, so its centre is a mean and needn't be a level. Weight in a distant band can pull a mark far out, and the centre too.", "The U lowers the filled states of the shell that it acts on and raises the empty ones, so these figures depend on its size.", "The shares of the highest filled and the lowest empty state are means over any states that are degenerate with them. Those within 0.3 eV can differ, since a flatter band nearby can outweigh that state.", "The rest of the states lies in shells that aren't named, such as most elements' outer s, or in no orbital, as between the atoms. Most metals' empty p shells aren't projected on, so their neighbours' counts and shares take in part of that weight.", "The remaining notes are on the crystal's structure and ground state.", "The gap in r²SCAN+U may be too narrow, but a U on Mo or W can also open a gap in a crystal that is really a metal.", "r²SCAN+U can choose the wrong magnetic order, or give one to a crystal that really has none.", "With a U, an order of the d orbitals can distort a crystal far more than it really does."], "caution": "The crystal's structure or ground state is in some doubt; see the notes after the results.", "values": {"filled_shells": {"K 3p": {"electrons_per_atom": 6.0, "centre_eV": -12.85, "lower_mark_eV": -12.9, "upper_mark_eV": -12.8}, "Mo 4d": {"electrons_per_atom": 3.5, "centre_eV": -5.0, "lower_mark_eV": -7.3, "upper_mark_eV": -0.9}, "O 2p": {"electrons_per_atom": 4.8, "centre_eV": -4.22, "lower_mark_eV": -6.8, "upper_mark_eV": -2.2}}, "shares_within_0.3_eV_of_the_valence_band_top_percent": {"Mo 4d": 52, "O 2p": 45, "the rest": 3}, "shares_within_0.3_eV_of_the_conduction_band_bottom_percent": {"Mo 4d": 65, "O 2p": 32, "the rest": 3}, "shares_of_the_highest_filled_state_percent": {"Mo 4d": 49, "O 2p": 48, "the rest": 3}, "shares_of_the_lowest_empty_state_percent": {"Mo 4d": 68, "O 2p": 30, "the rest": 2}, "other_spins_edge_below_the_valence_band_top_eV": 1.62, "other_spins_edge_above_the_conduction_band_bottom_eV": 0.73, "top_and_bottom_have_opposite_spins": false}, "structure": {"cell": {"a": 5.576, "b": 16.884, "c": 5.611, "beta": 107.46}, "sites": [["K", "2a", 0.1301, 0, 0.3578], ["Mo", "2a", 0.014, 0.7497, 0.4846], ["Mo", "2a", 0.2262, 0.3818, 0.2715], ["Mo", "2a", 0.2422, 0.6055, 0.2632], ["Mo", "2a", 0.3752, 0.18, 0.1215], ["Mo", "2a", 0.3959, 0.8216, 0.1076], ["O", "2a", 0.0001, 0.3588, 0.4915], ["O", "2a", 0.0179, 0.6407, 0.4837], ["O", "2a", 0.0694, 0.1189, 0.9936], ["O", "2a", 0.0701, 0.878, 0.9923], ["O", "2a", 0.2036, 0.5, 0.2923], ["O", "2a", 0.2159, 0.2596, 0.2846], ["O", "2a", 0.2346, 0.741, 0.2643], ["O", "2a", 0.2991, 0.2514, 0.8105], ["O", "2a", 0.3159, 0.7499, 0.7991], ["O", "2a", 0.4298, 0.6105, 0.0523], ["O", "2a", 0.4481, 0.3885, 0.0577], ["O", "2a", 0.4889, 0.3781, 0.5715], ["O", "2a", 0.4967, 0.6184, 0.5549]], "relaxed_in": "r²SCAN+U (U = 2.7 eV on Mo)", "starting_structure": "a measured one from the Crystallography Open Database"}, "ground_state": {"method": "r²SCAN+U", "program": "our DFT code", "energy_above_hull_meV_per_atom": 49, "magnetic_order": "ferromagnetic"}, "notes_on_the_results": {"notes": ["The highest energy at which K 3p holds most of the states is −12.74 eV, and the next band begins 4.80 eV above that.", "The remaining notes are on the crystal's structure and ground state.", "The crystal's relaxation began in space group Cmcm with 38 atoms in the primitive cell, and didn't keep that symmetry.", "The gap depends on the magnetic order: on the k-points of the final runs in r²SCAN+U, an order with opposed spins at +18.0 meV per magnetic atom has a gap about 0.5 eV wider than the given order's.", "The electrons with a U may settle in several states, and this is the lowest that a search found in this cell.", "A U works against bonds between atoms of Mo or W, and favours moments in their place. In this crystal, atoms of Mo or W have moments, and their polyhedra share edges or faces. Not all such neighbours really bond. But if these do, their moments, their couplings and the gap may be false, and a form with shorter bonds may be more stable. An oxide may also seem much more stable than it is: of 36 with such moments, the U lowered the energy above the hull in 28, and by over 100 meV per atom in 11."]}, "run_times": {"this_property": ["Our DFT code, r²SCAN+U single point with density of states (76 atoms, 54 k-points, 240-point k-mesh for the density of states, spin-polarised): 54 min on 16 vCPUs (AMD EPYC)."]}}